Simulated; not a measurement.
{"formula": "C11H8ClN3O", "space_group": "P-1", "property": "band gap", "method": {"name": "HSE06, without phonons or spin–orbit coupling, but for the values that name the coupling", "program": "dft", "known_error": ""}, "notes": ["HSE06's band edges were sought on its k-mesh, at points where the ground state's bands lie at or near their edges, and where its own levels pointed to a narrower gap. So a place that symmetry doesn't fix is usually taken from those bands, and is only rough.", "Coordinates of k are in the reciprocal axes of the conventional cell."], "structure": {"cell": {"a": 5.811, "b": 7.067, "c": 12.967, "alpha": 99.9, "beta": 97.62, "gamma": 110.93}, "sites": [["C", "2i", 0.0273, 0.2097, 0.4526], ["C", "2i", 0.0436, 0.4751, 0.7322], ["C", "2i", 0.05, 1.0013, 0.7587], ["C", "2i", 0.0787, 0.6456, 0.3807], ["C", "2i", 0.1074, 0.4803, 0.2002], ["C", "2i", 0.1941, 0.1147, 0.2999], ["C", "2i", 0.2177, 0.9089, 0.6067], ["C", "2i", 0.2321, 0.2195, 0.405], ["C", "2i", 0.2363, 0.6866, 0.9347], ["C", "2i", 0.2551, 0.0144, 0.7123], ["C", "2i", 0.3881, 0.6436, 0.8672], ["H", "2i", 0.2652, 0.3738, 0.5993], ["H", "2i", 0.3082, 0.5301, 0.2304], ["H", "2i", 0.3172, 0.7724, 0.0174], ["H", "2i", 0.3538, 0.125, 0.2636], ["H", "2i", 0.3775, 0.9243, 0.5701], ["H", "2i", 0.4221, 0.3071, 0.4515], ["H", "2i", 0.4448, 0.1096, 0.7574], ["H", "2i", 0.41, 0.3054, 0.1039], ["O", "2i", 0.3069, 0.7016, 0.4128], ["N", "2i", 0.0115, 0.3746, 0.0987], ["N", "2i", 0.0824, 0.3177, 0.5598], ["N", "2i", 0.2919, 0.5375, 0.7656], ["Cl", "2i", 0.0933, 0.132, 0.8905]], "relaxed_in": "r²SCAN+rVV10", "starting_structure": "a measured one from the Crystallography Open Database"}, "values": {"band_gap_eV": 3.17, "gap_type": "indirect", "valence_top_at": "zone-boundary point k = (0, 0.5, 0)", "conduction_bottom_at": "zone-boundary point k = (0, 0.5, −0.5)", "least_direct_gap_eV": 3.24, "least_direct_gap_at": "near k = (0.08, −0.46, 0.23)", "band_gap_with_spin_orbit_eV": 3.17}, "ground_state": {"method": "r²SCAN+rVV10", "program": "dft", "energy_above_hull_meV_per_atom": 284, "band_gap_eV": 2.39, "magnetic_order": "none"}, "notes_on_the_results": {"notes": ["At their nearest, the two edges' k-points lie 0.25 Å⁻¹ apart.", "Spin–orbit coupling doesn't change the gap in r²SCAN on this structure, and so is taken not to change HSE06's."]}, "run_times": {"this_property": ["HSE06 single point with band energies (48 atoms, 24 k-points, bands at 6 k-points): 26 s on 32 vCPUs (Intel Xeon).", "r²SCAN single point, 2 runs (48 atoms): 5 s (24 k-points) and 11 s (96 k-points) on 16 vCPUs (AMD EPYC).", "r²SCAN single point with band energies, 3 runs (48 atoms, 24 k-points): from 7 s (bands at 15 k-points) to 15 s (bands at 59 k-points) on 16 vCPUs, summing to 37 s.", "r²SCAN+SOC single point with band energies (48 atoms, 24 k-points, with a search for the band edges over many further k-points): 21 s on 16 vCPUs (AMD EPYC).", "Together these used 34 vCPU-minutes.", "Of these, the runs added for a study of the band edges with spin–orbit coupling (methods run: r²SCAN, r²SCAN+SOC) used 20 vCPU-minutes.", "A calculation may also rest on runs that weren't added for it."]}}